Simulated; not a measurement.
{"formula": "BaZn2GeSi", "space_group": "I4mm", "property": "plasma frequency and Fermi velocity", "method": {"name": "r²SCAN", "program": "The DFT code and BoltzTraP2 26.3.1", "known_error": "In our tests on 28 metals, its plasma frequencies missed the measured ones by 13% in the median and were mostly too high, most of all in the magnets Fe and FeSn, at 1.7 and 2.6 times the measured."}, "notes": ["BoltzTraP2 interpolated the bands from 1224 irreducible k-points. The sums over the Fermi surface are at 300 K, without spin–orbit coupling. The plasma frequency is Drude's, unscreened. All electrons are taken to have one mean free path λ, which isn't calculated. Correlations that make electrons heavier are left out."], "structure": {"cell": {"a": 4.519, "c": 10.277}, "sites": [["Ba", "2a", 0, 0, 0], ["Zn", "4b", 0, 0.5, 0.2488], ["Ge", "2a", 0, 0, 0.3817], ["Si", "2a", 0, 0, 0.6261]], "relaxed_in": "r²SCAN", "starting_structure": "a calculated one from the Open Quantum Materials Database"}, "values": {"plasma_frequency_eV": 3.5, "rms_fermi_velocity_1e5_m_per_s": 8.07, "resistivity_times_mean_free_path_1e-16_ohm_m2": 33.9, "lowest_plasma_frequency_eV": 2.83, "highest_plasma_frequency_eV": 3.79, "resistivity_times_mean_free_path_along_best_axis_1e-16_ohm_m2": 30.3, "resistivity_times_mean_free_path_along_worst_axis_1e-16_ohm_m2": 44.5}, "ground_state": {"method": "r²SCAN", "program": "dft", "energy_above_hull_meV_per_atom": 2, "magnetic_order": "none"}, "notes_on_the_results": {"notes": ["The plasma frequency is 3.79 eV in the ab plane and 2.83 along c, with a root mean square of 3.50. On their own k-mesh, these sums have 0.15 states per eV and atom at the Fermi level.", "The resistivity times λ is 30.3 × 10⁻¹⁶ Ω m² in the ab plane and 44.5 along c, with a harmonic mean of 33.9."]}, "run_times": {"this_property": ["r²SCAN single point with band energies, 5 runs (5 atoms, 432 k-points): from 18 s (bands at 84 k-points) to 38 s (bands at 320 k-points) on 4 vCPUs (AMD EPYC), summing to 2.5 min.", "r²SCAN single point with band energies, 2 runs (5 atoms, 432 k-points): 15 s (bands at 444 k-points) and 27 s (bands at 1,224 k-points) on 16 vCPUs (AMD EPYC).", "BoltzTraP2, band interpolation and Boltzmann transport, 4 runs (5 atoms): from 6 s (3 bands, 84 irreducible k-points) to 13 s (4 bands, 1,224 irreducible k-points) on 4 vCPUs (AMD EPYC), summing to 34 s.", "Together these used 24 vCPU-minutes."]}}